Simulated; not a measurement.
{"formula": "Rb2CuBrF6", "space_group": "I4/mmm", "property": "Bader charges", "method": {"name": "r²SCAN, with Bader's analysis of the density", "program": "our DFT code", "known_error": "In our tests on over 100 crystals, our DFT code's and VASP's mean charges of an element differed by 0.01 e in the median, and by about 0.3 e at most, in perchlorates, where our DFT code's match a calculation with all the electrons."}, "notes": ["A Bader charge is not an oxidation state: in a salt it's usually smaller, and in an alloy it also counts how the atoms share the space.", "Our own script averages the atoms' charges, and gives any maximum of the density on a bond between two like atoms of a non-metal or metalloid to those atoms.", "The remaining notes are on the crystal's structure and ground state.", "r²SCAN puts Cu's and Ag's filled d levels too high, so such a compound's gap is typically 1 to 2 eV too narrow, and can close."], "structure": {"cell": {"a": 6.524, "c": 8.53}, "sites": [["Rb", "4d", 0, 0.5, 0.25], ["Cu", "2a", 0, 0, 0], ["Br", "2b", 0, 0, 0.5], ["F", "4e", 0, 0, 0.2699], ["F", "8h", 0.1928, 0.1928, 0]], "relaxed_in": "r²SCAN", "starting_structure": "a calculated one from the Alexandria database"}, "values": {"mean_charges_e": {"Rb": 0.93, "Cu": 1.54, "Br": 0.59, "F": -0.66}, "mean_basin_volumes_Å3": {"Rb": 28.1, "Cu": 7.9, "Br": 24.5, "F": 15.5}}, "ground_state": {"method": "r²SCAN", "program": "our DFT code", "energy_above_hull_meV_per_atom": 63, "magnetic_order": "none"}, "run_times": {"this_property": ["Our DFT code, r²SCAN single point with Bader charges (10 atoms, 192 k-points): 11 s on 4 vCPUs (Intel Xeon)."]}}